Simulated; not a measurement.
{"formula": "YCuO2", "space_group": "R-3m", "property": "point defect", "of": {"defect": "interstitial O"}, "method": {"name": "HSE06 supercell at one k-point, with the atoms held where r²SCAN left them after a search in PBEsol, and corrected for its size", "program": "VASP 6.6.1, with our DFT code for the band gap and the permittivities, and pydefect 0.10.1 for the correction", "known_error": "This sort of defect wasn't checked systematically, but donors' levels deeper than 0.1 eV were 0.3 eV from measured ones on average, and anion vacancies' 0.5 eV."}, "notes": ["Charges from +2 to −2 were calculated, in a supercell of 64 atoms whose images lie 9.9 Å apart. There, at one mean-value k-point, away from Γ, VASP relaxed 16 defect structures with PBEsol, and then, with r²SCAN, the best at each charge that the defect held. A relaxation stops, often at its first step in the second functional, once it is predicted to gain under 4 meV more in the first or 8 meV in the second, and that gain is counted. One that runs out of steps may have up to 50 meV left. The size correction (after Kumagai and Oba) uses a static permittivity of 7.7 to 11.7 by axis.", "VASP then ran HSE06 on six of the defect's structures and on the perfect cell, with the atoms held. Those are the states that were stable in r²SCAN or might become so, and the hybrid hasn't tested any other charge. The valence-band top is the perfect cell's highest level, moved by r²SCAN's step from its k-point to the true top, and the gap of 3.9 eV is HSE06's by our DFT code.", "Each charge's spin was chosen in PBEsol, at a k-point that splits degenerate levels, so a higher one may be the true one. Only its likeliest places were calculated, so a lower one may have been missed. Only the nearest neighbours are listed, so longer bonds may be left out.", "The remaining notes are on the crystal's structure and ground state.", "r²SCAN binds monovalent Cu in oxides too weakly against divalent Cu and the metal, by about 0.1 eV for each Cu atom in our test against measurement. So it makes Cu₂O unstable against CuO and Cu, though the real one is stable.", "r²SCAN puts Cu's and Ag's filled d levels too high, so such a compound's gap is typically 0.8 to 1.5 eV too narrow, and can close."], "caution": "Some of these results are doubtful; see the notes after them.", "structure": {"cell": {"a": 3.533, "c": 17}, "sites": [["Y", "3a", 0, 0, 0], ["Cu", "3b", 0, 0, 0.5], ["O", "6c", 0, 0, 0.3936]], "relaxed_in": "r²SCAN", "starting_structure": "a calculated one from the Materials Project"}, "values": {"host_band_gap_eV": 3.92, "stable_charges": null, "transition_levels": [{"charges": "+1/0", "above_valence_band_eV": null, "below_conduction_band_eV": null}, {"charges": "0/-1", "above_valence_band_eV": 1.91, "below_conduction_band_eV": 2.0}, {"charges": "-1/-2", "above_valence_band_eV": 2.57, "below_conduction_band_eV": 1.34}]}, "ground_state": {"method": "r²SCAN", "program": "our DFT code", "energy_above_hull_meV_per_atom": 21, "magnetic_order": "none"}, "notes_on_the_results": {"notes": ["The study in r²SCAN has these doubts. At a charge of +1, but for the move of the valence-band top to HSE06's, holes are bound hardly more deeply than in the perfect crystal, if at all, and may lie on the host. So that charge isn't counted. Whether a charge more positive than 0 is stable isn't known, since that turns on an energy that this method can't give. The hybrid ran only on its structures, so a level beside a charge of +1 isn't settled here either.", "As the Fermi level rises through the gap, the defect's charge seems to go from +1 to 0, then −1, then −2. (+1/0) isn't settled, and came out 0.94 eV above the valence-band top and 2.98 eV below the conduction-band bottom. (0/−1) lies 1.91 eV above the valence-band top and 2.00 eV below the conduction-band bottom. (−1/−2) lies 2.57 eV above the valence-band top and 1.34 eV below the conduction-band bottom.", "Counting from the valence-band top, the study from r²SCAN's energies, in the same gap, has (+1/0) at 0.71 eV; (0/−1) at 1.96 eV; (−1/−2) at 2.66 eV. Not all of that study's levels are settled.", "At a charge of −2, it has 3 Cu at 2.09 Å and 1 Y at 2.15 Å. At a charge of −1, with one unpaired electron and 75% of the atoms' spin on one Cu and one O, it has 3 Cu at 1.90 to 2.20 Å and 1 Y at 2.24 Å. At a charge of 0, with two unpaired electrons and 85% of the atoms' spin on three Cu and one O, it has 3 Cu at 1.97 Å and 1 Y at 2.34 Å. At a charge of +1, with one unpaired electron and 80% of the atoms' spin on three Cu, it has 3 Cu at 1.91 to 1.95 Å and 1 Y at 2.41 Å.", "HSE06 often makes so wide a gap too narrow, by a few tenths of an eV or, in the widest, by over 2 eV, so levels may lie further from one edge or both than is given, and one just inside the true gap may be missed.", "Another form of this crystal is 1 meV per atom lower, so this one may be unstable to a distortion that this supercell can't hold."]}, "run_times": {"this_property": ["Our DFT code, r²SCAN single point (4 atoms, 196 k-points): 4 s on 4 vCPUs (AMD EPYC).", "Our DFT code, HSE06 single point with band energies, 2 runs (4 atoms, 196 k-points): 15 s (bands at 1 k-point) and 17 s (bands at 3 k-points) on 16 vCPUs (AMD EPYC).", "Our DFT code, r²SCAN single point with band energies (4 atoms, 320 k-points, bands at 4 k-points): 4 s on 4 vCPUs (AMD EPYC).", "Our DFT code, r²SCAN DFPT Γ-point phonons, permittivity and Born charges with their ground state (4 atoms, 256 k-points, further k-points of its own for the field's response): 19 s on 4 vCPUs (AMD EPYC).", "pydefect, finite-size charge corrections, 26 runs: 2 to 4 s each on 4 vCPUs, summing to 72 s.", "Its runs, timed or not, include those on the perfect crystal, and the semilocal search for the defect's structures."]}}